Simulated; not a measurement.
{"formula": "MgGeO3", "space_group": "R-3", "property": "barrier to an ion's migration", "of": {"ion": "Mg", "charge": 2, "mechanism": "interstitial", "path": "the easiest"}, "method": {"name": "r²SCAN in a supercell, on paths from nudged elastic bands in the learned potential PET-MAD", "program": "The DFT code, with UPET 0.3.1 and ASE 3.30 for the paths", "known_error": "For insulators' own interstitials we have compared only four barriers with measurements, and plain r²SCAN was 0.2 to 0.4 eV too low for F in three fluorites, and 0.06 for Ag in AgBr; the highest of those barriers is about 1.0 eV."}, "notes": ["The barrier is the least energy, above the lowest form of one isolated interstitial, at which the hops that were found join into an endless path. The energy to make the interstitial, its binding to other defects, and zero-point motion are left out.", "The supercell has 80 atoms and repeats every 9.9 Å, with the crystal's lattice held. The interstitial is made by adding Mg²⁺, against a uniform background charge, so no polaron goes with it.", "The potential's own figures and the hops' lengths come from structures that the learned potential PET-MAD relaxed and DFT didn't. The potential was trained on r²SCAN, and has no notion of charge.", "The search follows a limited number of forms and hops, and can miss a lower path.", "Fixed settings of the search for hops, unless a run says otherwise: BFGS relaxes the defect's forms to 0.015 eV/Å or for 150 steps, whichever comes first. Each hop is first relaxed halfway along, in up to 5 of the roomiest ways past the atoms in between. Only hops that may bear on a barrier, and a few more, get a band, by one of those ways. Another way gets one only if its middle lies below that band's top, so a lower way can be missed. A band starts with 5 to 9 images between its ends, and has springs of 1 eV/Å² and the improved tangent. FIRE moves it to 0.3 eV/Å or for 25 steps, and then, with its top image climbing and looser limits for the others, to 0.04 eV/Å or for 80 steps. A band that passes a resting place is split there. A top image that hasn't settled is then moved on its own, by BFGS. A hop is given up if its ends relax to other places, if over 0.12 eV/Å is left on its top image, or if an atom jumps over 2.2 Å between images. In a larger cell BFGS relaxes each form and saddle to 0.01 eV/Å or for 110 steps, with a saddle kept from moving along its unstable mode, or along its band if none is found. It counts as lost there if its fastest atom's distance to one of its 4 nearest neighbours changes by over 0.3 Å. Any band still running 120 minutes into the search is stopped, and so is any relaxation at 180 minutes.", "Fixed settings of the denser bands in PET-MAD: up to 12 hops that still have no saddle, and may decide the easiest path or the barrier that was asked for, get such bands from two starts, and keep the lower. Those have 7 to 35 images between their ends, whatever number the run has set, and springs of 5 eV/Å². FIRE moves them whole for up to 250 steps, and only then do their top images climb, by BFGS. They are given up 220 minutes into the search, and in this potential the search's other two limits on time are 180 minutes longer than usual.", "Fixed settings of DFT's correction of a hop: it takes up to 10 quasi-Newton steps, which start from the potential's force constants and move no atom over 0.2 Å. They end once the next is predicted to change the energy by under 0.02 eV, or 0.06 after the last that is allowed, and that change is added. A saddle whose first forces reach 0.15 eV/Å (rms) is also tested by a step off it, if any step is left.", "The remaining notes are on the crystal's structure and ground state.", "The measured crystal that matches it was made under high pressure, and may be only metastable at normal pressure.", "A real form can lie above another if it is made at high pressure or temperature. DFT can also misrank two forms, as r²SCAN puts rutile above anatase, and hcp Co above bcc.", "The gap in r²SCAN is typically 20 to 30% too narrow, by our tests."], "caution": "Some of these results are doubtful; see the notes after them.", "values": {"barrier_eV": 2.35, "path_crosses_the_crystal": "in all three directions", "hops_calculated_in_DFT": [{"between": "form A and form B", "atoms_move_in_step": false, "atoms_move_by_Å": [2.88, 1.95], "saddle_above_the_lowest_form_eV": 2.35}], "neighbours_of_the_ion_that_moves_farthest": {"at_the_limiting_saddle": "2 O at 1.82 Å, 4 more O at 2.15 to 2.63 Å and 3 Ge at 2.65 to 2.85 Å", "nearest_other_atom_there": "Mg at 2.54 Å", "nearest_O_there_had_they_not_moved": "1.30 to 1.65 Å"}, "by_the_learned_potential_alone": {"barrier_without_size_correction_eV": 2.35, "energies_along_the_limiting_hop_without_size_correction_eV": [0.0, 0.56, 0.9, 1.2, 1.93, 2.35, 1.97, 1.03, 0.52], "limiting_hop_bows_by_Å": 0.0}}, "structure": {"cell": {"a": 4.943, "c": 13.749}, "sites": [["Mg", "6c", 0, 0, 0.1415], ["Ge", "6c", 0, 0, 0.3463], ["O", "18f", 0.0175, 0.3759, 0.9227]], "relaxed_in": "r²SCAN", "starting_structure": "a measured one from the Crystallography Open Database"}, "ground_state": {"method": "r²SCAN", "program": "dft", "energy_above_hull_meV_per_atom": 9, "magnetic_order": "none"}, "notes_on_the_results": {"notes": ["As the potential relaxes it in this supercell, without DFT, the interstitial can rest in several forms. Form A is at (0.33, 0.67, 0.17), with 6 O at 2.01 Å and 2 Ge at 2.42 Å. Form B, which is 0.52 eV higher, is at (0.00, 0.00, 0.00), with 6 O at 2.01 Å, 6 Ge at 2.90 Å and 2 Mg at 2.36 Å.", "The barrier isn't corrected for the strain between the defect and its periodic copies, which is often worth 0.1 eV. The potential's correction, from a cell of 320 atoms (14.6 Å), wasn't applied, since not every form and saddle could be followed into that cell.", "On the potential's interstitial and saddle, r²SCAN found forces of 0.12 eV/Å (rms). Relaxing them in r²SCAN moved atoms by up to 0.19 Å. That took 1 step for the interstitial and 1 step for the saddle.", "Of 7 candidate hops, the potential has a finished band for 5. The search dropped 2 of the 7 beforehand, for lying over about 5 eV halfway or for sliding to another resting place. With no correction for the cell's size, it has the limiting hop's top at 2.35 eV. The lowest hops that this calculation left to the potential are one from form A to form A, in which 2 atoms move together, by 2.87 and 2.87 Å, with its top at 3.44 eV; one from form B to form B, of 4.94 Å along a, at 5.26 eV.", "In the supercell the potential has 2.35 eV for the saddle that limits its own easiest path, and on the same structures, with no atom moved, a second potential, PET-OMat, has 2.37 eV.", "The remaining notes are on the crystal's structure and ground state.", "The crystal lies 9 meV per atom above another structure of this formula, a measured one (COD 9000963) in space group C2/c."]}, "run_times": {"this_property": ["The learned potential PET-MAD, relaxations and nudged elastic bands for an interstitial's hops, then single points of the smaller cell in PET-OMat (81 atoms, at least 5 paths, minima and saddles relaxed again with 321 atoms): 1.9 h on 16 vCPUs (AMD EPYC).", "The learned potential PET-MAD, finite-difference Hessian to precondition DFT's steps, 2 runs (81 atoms): 1.9 min each on 4 vCPUs (AMD EPYC).", "r²SCAN single point, 4 runs (81 atoms, 1 k-point, charged cell): 14 to 21 s each on 4 vCPUs (AMD EPYC), summing to 67 s.", "Together these used 31 vCPU-hours."]}}